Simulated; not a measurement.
{"formula": "AgSbO3", "space_group": "Fd-3m", "property": "the band gap in LAK, TASK, mTASK or HLE17, semilocal stand-ins for a hybrid", "method": {"name": "a meta-GGA made for gaps, starting from the crystal as relaxed in r²SCAN", "program": "VASP 6.6.1", "settings": {"functional": "mTASK"}, "run_in": "mTASK", "in_general": "Each meta-GGA is self-consistent on the ground state's structure and magnetic order, without spin–orbit coupling. Against measured gaps, our mean signed errors for s–p semiconductors and for insulators over 4.5 eV were: TASK +0.1 and −0.5 eV, mTASK +0.4 and +0.5, LAK −0.2 and −2.4, HLE17 −0.3 and −1.7, and r²SCAN −0.6 and −2.5. All were low for oxides with empty d shells, and TASK averaged −0.7 in oxides and fluorides. VASP gives the levels, and our own scripts find the band edges. Any check in GPAW calls Libxc through a wrapper of our own for LAK and HLE17, and makes some of its PAW files afresh."}, "values": {"band_gap_in_mTASK_in_eV": 1.76, "excess_of_the_least_direct_gap_over_the_band_gap_in_mTASK_in_eV": 0}, "structure": {"origin_choice": 2, "cell": {"a": 10.285}, "sites": [["Ag", "16c", 0, 0, 0], ["Sb", "16d", 0.5, 0.5, 0.5], ["O", "48f", 0.4257, 0.125, 0.125]], "relaxed_in": "r²SCAN", "starting_structure": "a measured one from the Crystallography Open Database"}, "notes_on_the_results": {"notes": ["Band gap in mTASK, by VASP, on the structure that r²SCAN gave: 1.76 eV, direct, at Γ.", "Band gap in r²SCAN itself, by our DFT code in the ground state: 0.95 eV, direct, at Γ."]}, "run_times": {"this_calculation": ["VASP, mTASK ground state and band-edge search (20 atoms, 4×4×4 k-mesh): 3.0 min on 16 vCPUs (AMD EPYC)."]}}